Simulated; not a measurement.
{"formula": "YAgSiS4", "space_group": "P2_1/m", "property": "band gap", "method": {"name": "HSE06, without phonons or spin–orbit coupling, but for the values that name the coupling", "program": "dft", "known_error": "In our tests on 80 compounds of Cu or Ag, HSE06 missed the measured gap by 0.35 eV on average, and was usually too narrow."}, "structure": {"cell": {"a": 6.409, "b": 6.636, "c": 7.487, "beta": 96.02}, "sites": [["Ag", "2e", 0.1518, 0.25, 0.0191], ["Y", "2e", 0.2245, 0.25, 0.5571], ["Si", "2e", 0.7217, 0.25, 0.6896], ["S", "2e", 0.49, 0.25, 0.8631], ["S", "2e", 0.6001, 0.25, 0.4172], ["S", "4f", 0.06, 0.5043, 0.2685]], "relaxed_in": "r²SCAN", "starting_structure": "a calculated one from the Alexandria database"}, "values": {"band_gap_eV": 2.88, "gap_type": "direct", "valence_top_at": "Γ", "conduction_bottom_at": "Γ", "least_direct_gap_eV": 2.88, "band_gap_with_spin_orbit_eV": 2.87}, "measured": ["Measured on AgYSiS4 (P21/c): band gap 3.18 eV."], "ground_state": {"method": "r²SCAN", "program": "dft", "energy_above_hull_meV_per_atom": 56, "band_gap_eV": 2.27, "magnetic_order": "none"}, "notes_on_the_results": {"notes": ["The gap with spin–orbit coupling is HSE06's, less the 0.01 eV that the coupling takes from the gap in r²SCAN on this structure."]}, "run_times": {"this_property": ["HSE06 single point with band energies (14 atoms, 36 k-points, bands at 4 k-points): 27 s on 16 vCPUs (AMD EPYC).", "r²SCAN+SOC single point with band energies (14 atoms, 36 k-points, with a search for the band edges over many further k-points): 17 s on 16 vCPUs (AMD EPYC).", "Together these used 12 vCPU-minutes.", "Of these, the runs added for a study of the band edges with spin–orbit coupling (methods run: r²SCAN+SOC) used 4.5 vCPU-minutes.", "A calculation may also rest on runs that weren't added for it."]}}